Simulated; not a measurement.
{"formula": "C9H9Br3N2O3", "space_group": "P-1", "property": "band gap", "method": {"name": "HSE06, without phonons or spin–orbit coupling, but for the values that name the coupling", "program": "dft", "known_error": "In our tests on crystals of molecules or rare-gas atoms, HSE06's gap was 2 to 4.6 eV narrower than our G₀W₀'s and 3.8 narrower than one measured band gap, though 0.3 above one edge of absorption."}, "notes": ["HSE06's band edges were sought on its k-mesh, at points where the ground state's bands lie at or near their edges, and where its own levels pointed to a narrower gap. So a place that symmetry doesn't fix is usually taken from those bands, and is only rough.", "Coordinates of k are in the reciprocal axes of the conventional cell."], "structure": {"cell": {"a": 8.853, "b": 9.07, "c": 9.088, "alpha": 70.42, "beta": 63.18, "gamma": 75.48}, "sites": [["C", "2i", 0.014, 0.1374, 0.3017], ["C", "2i", 0.1628, 0.2013, 0.2881], ["C", "2i", 0.2768, 0.2722, 0.7291], ["C", "2i", 0.2915, 0.8432, 0.5338], ["C", "2i", 0.3495, 0.3702, 0.7614], ["C", "2i", 0.3864, 0.8919, 0.9534], ["C", "2i", 0.4432, 0.7668, 0.4192], ["C", "2i", 0.4626, 0.1927, 0.164], ["C", "2i", 0.4735, 0.654, 0.3332], ["H", "2i", 0.0101, 0.173, 0.1753], ["H", "2i", 0.0324, 0.0085, 0.3376], ["H", "2i", 0.129, 0.7132, 0.5362], ["H", "2i", 0.2707, 0.8725, 0.9511], ["H", "2i", 0.3834, 0.1027, 0.586], ["H", "2i", 0.3774, 0.8505, 0.084], ["H", "2i", 0.3932, 1.0184, 0.9116], ["H", "2i", 0.4537, 0.3204, 0.1126], ["H", "2i", 0.4642, 0.1649, 0.2898], ["O", "2i", 0.1468, 0.297, 0.3621], ["O", "2i", 0.303, 0.9445, 0.5913], ["O", "2i", 0.3094, 0.1398, 0.1858], ["N", "2i", 0.1393, 0.8015, 0.5749], ["N", "2i", 0.4012, 0.1914, 0.6213], ["Br", "2i", 0.0486, 0.249, 0.8082], ["Br", "2i", 0.235, 0.5059, 0.9034], ["Br", "2i", 0.3174, 0.5438, 0.3405]], "relaxed_in": "r²SCAN+rVV10", "starting_structure": "a measured one from the Crystallography Open Database"}, "values": {"band_gap_eV": 4.27, "gap_type": "indirect", "valence_top_at": "near k = (0.54, 0.36, 0.62)", "conduction_bottom_at": "zone-boundary point k = (0, 0.5, 0.5)", "least_direct_gap_eV": 4.36, "least_direct_gap_at": "zone-boundary point k = (0, 0.5, 0.5)", "band_gap_with_spin_orbit_eV": 4.27}, "ground_state": {"method": "r²SCAN+rVV10", "program": "dft", "energy_above_hull_meV_per_atom": 284, "band_gap_eV": 3.5, "magnetic_order": "none"}, "notes_on_the_results": {"notes": ["Spin–orbit coupling doesn't change the gap in r²SCAN on this structure, and so is taken not to change HSE06's.", "The remaining notes are on the crystal's structure and ground state.", "Its volume ends 7% smaller than in the measured structure from which it began. The calculation leaves out thermal and zero-point expansion."]}, "run_times": {"this_property": ["HSE06 single point with band energies (52 atoms, 12 k-points, bands at 8 k-points): 51 s on 32 vCPUs (Intel Xeon).", "r²SCAN single point, 2 runs (52 atoms): 14 s (3×3×3 k-mesh) and 33 s (72 k-points) on 16 vCPUs (Intel Xeon).", "r²SCAN single point with band energies, 2 runs (52 atoms, 3×3×3 k-mesh): 21 s (bands at 54 k-points) and 54 s (bands at 97 k-points) on 16 vCPUs.", "r²SCAN+SOC single point with band energies (52 atoms, 3×3×3 k-mesh, with a search for the band edges over many further k-points): 53 s on 16 vCPUs (Intel Xeon).", "Together these used 74 vCPU-minutes.", "Of these, the runs added for a study of the band edges with spin–orbit coupling (methods run: r²SCAN, r²SCAN+SOC) used 47 vCPU-minutes.", "A calculation may also rest on runs that weren't added for it."]}}